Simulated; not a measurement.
{"formula": "KPbHgCl5", "space_group": "C2/c", "property": "relaxed structure and formation energy", "method": {"name": "r²SCAN+rVV10", "program": "dft"}, "notes": ["A learned potential took the relaxation's first steps, and DFT finished it. No distortion of lower symmetry was looked for, except any that an order of spins or orbitals brings, so the crystal may be unstable against one.", "The values with spin–orbit coupling rest on a further run, with no atom moved. All the others leave it out. In our tests on four compounds of Pb, formation energies lay 0.12 eV per atom below measured enthalpies on average without the coupling, and 0.03 below with it.", "The hull is built from a list of measured and predicted phases of these elements, in the same method. Most of those were relaxed by a learned potential and then loosely by DFT, which in a few left the potential's cell as it was.", "Without spin–orbit coupling, which lowers free atoms of Tl, Pb, Bi and Po, the cohesive energy is too high.", "A label such as Cl1 counts that element's sites, in the structure's order.", "The formation energy is relative to bcc K, fcc Pb, solid Hg and Cl₂ molecules.", "Our list of phases has no other structure of this formula, so none was compared.", "Without spin–orbit coupling, the gap in r²SCAN+rVV10 of a halide of Tl or Pb is typically about 10% too narrow.", "With spin–orbit coupling a gap in r²SCAN+rVV10 is usually too narrow, so it needn't be nearer the real one than the gap without."], "values": {"formation_energy_eV_per_atom": -1.381, "energy_above_hull_meV_per_atom": 80, "cohesive_energy_eV_per_atom": 2.8, "band_gap_eV": 2.82, "gap_is_direct": false, "least_direct_gap_eV": 2.88, "density_g_per_cm3": 4.09, "volume_Å3_per_atom": 31.68, "magnetic_order": "none", "formation_energy_with_spin_orbit_eV_per_atom": -1.34, "band_gap_with_spin_orbit_eV": 2.72, "least_direct_gap_with_spin_orbit_eV": 2.77, "dimensions_of_bonding": 3, "is_polar": false, "nearest_neighbours_Å": {"Hg–Cl": 2.49, "Pb–Cl": 2.79, "K–Cl": 3.06}, "neighbours": {"K": "9 Cl (5 at 3.06 to 3.24 and 4 at 3.81 to 3.92 Å)", "Pb": "6 Cl (2 at 2.79, 2 at 2.91 and 2 at 2.92 Å) [PbCl₆ octahedron, angles 79 to 101°]", "Hg": "4 Cl (2 at 2.49 and 2 at 2.54 Å) [HgCl₄ tetrahedron, angles 99 to 119°]", "Cl1": "2 Pb at 2.79 Å and 1 K at 3.06 Å", "Cl2": "1 Hg at 2.49 Å, 1 Pb at 2.91 Å and 2 K at 3.12 and 3.81 Å", "Cl3": "1 Hg at 2.54 Å, 1 Pb at 2.92 Å and 2 K at 3.24 and 3.92 Å"}, "lowest_mixture_of_other_formulas": [{"formula": "KHgCl3", "space_group": "Pnma", "share_of_atoms": 0.625, "formation_energy_eV_per_atom": -1.458, "structure_is_by_analogy": true}, {"formula": "PbCl2", "space_group": "Pnma", "share_of_atoms": 0.375, "formation_energy_eV_per_atom": -1.464, "structure_is_from": "the Materials Project"}], "energy_above_that_mixture_meV_per_atom": 80}, "structure": {"cell": {"a": 8.991, "b": 12.312, "c": 9.911, "beta": 112.49}, "sites": [["K", "4e", 0, 0.3533, 0.25], ["Pb", "4a", 0, 0, 0], ["Hg", "4e", 0, 0.6812, 0.25], ["Cl", "4e", 0, 0.1046, 0.25], ["Cl", "8f", 0.1359, 0.2101, 0.6184], ["Cl", "8f", 0.17, 0.4418, 0.9568]], "relaxed_in": "r²SCAN+rVV10", "before_relaxation": {"source": "a calculated one from the Alexandria database", "space_group": "C2/c", "cell": {"a": 9.284, "b": 12.59, "c": 10.315, "beta": 113.01}, "sites": [["K", "4e", 0, 0.3436, 0.25], ["Pb", "4a", 0, 0, 0], ["Hg", "4e", 0, 0.6808, 0.25], ["Cl", "4e", 0, 0.0952, 0.25], ["Cl", "8f", 0.1287, 0.2083, 0.6204], ["Cl", "8f", 0.171, 0.4476, 0.941]]}}, "notes_on_the_results": {"notes": ["Through its 6 Cl, Pb shares corners with 2 Pb (Pb–Cl–Pb 125°) and 4 Hg. Through its 4 Cl, Hg shares corners with 4 Pb. That count leaves out K.", "No moments survive from a start with parallel spins.", "The band gap is indirect, from the zone-boundary point k = (0, 1, 0) to Γ. The least direct gap lies at Γ. Here k is in the reciprocal axes of the conventional cell."], "on_the_method": {"known_error": "On compounds with a large volume per atom in our tests, it missed measured formation enthalpies by 0.06 eV per atom and volumes by 1.7% on average. Its competing phases and elements may have used any of our builds. Put on one zero, their energies agreed within 0.13 meV per atom in nine of ten, but about one magnetic run in fifty ended in another state."}}, "run_times": {"relaxation_and_ground_state": ["The learned potential PET-MAD, first guess at the structure, which DFT may not use (16 atoms): 8 s on 4 vCPUs (AMD EPYC).", "r²SCAN+rVV10 single point, 2 runs (16 atoms): 10 s (3×3×3 k-mesh, spin-polarised) and 12 s (84 k-points) on 16 vCPUs (Intel Xeon).", "r²SCAN+rVV10 single point (16 atoms, 16 k-points): 13 s on 4 vCPUs (Intel Xeon).", "r²SCAN+rVV10 relaxation (16 atoms, 3×3×3 k-mesh, 6 steps): 15 s on 16 vCPUs (Intel Xeon).", "r²SCAN+rVV10 single point with band energies, 2 runs (16 atoms, 3×3×3 k-mesh): 13 s (bands at 56 k-points) and 14 s (bands at 36 k-points) on 16 vCPUs (Intel Xeon).", "r²SCAN+rVV10+SOC single point with band energies, 2 runs (16 atoms, 16 k-points): 20 s (bands at 9 k-points) and 40 s (with a search for the band edges over many further k-points) on 16 vCPUs (Intel Xeon).", "Together these used 34 vCPU-minutes."]}}